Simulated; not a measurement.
{"formula": "C8H20N6S2", "space_group": "Cc", "property": "band gap", "method": {"name": "HSE06, without phonons or spin–orbit coupling, but for the values that name the coupling", "program": "dft", "known_error": "In our tests on crystals of molecules or rare-gas atoms, HSE06's gap was 2 to 4.6 eV narrower than our G₀W₀'s and 3.8 narrower than one measured band gap, though 0.3 above one edge of absorption."}, "notes": ["Coordinates of k are in the reciprocal axes of the conventional cell."], "structure": {"cell": {"a": 9.51, "b": 7.639, "c": 17.865, "beta": 95.4}, "sites": [["C", "4a", 0, 0.0296, 0], ["C", "4a", 0.0341, 0.1024, 0.1543], ["C", "4a", 0.1292, 0.1895, 0.099], ["C", "4a", 0.134, 0.1723, 0.6234], ["C", "4a", 0.2143, 0.0882, 0.561], ["C", "4a", 0.2901, 0.3335, 0.2937], ["C", "4a", 0.3761, 0.1588, 0.8799], ["C", "4a", 0.4187, 0.4248, 0.0565], ["H", "4a", 0.0101, 0.0455, 0.4486], ["H", "4a", 0.0867, 0.0989, 0.2115], ["H", "4a", 0.0854, 0.3145, 0.0782], ["H", "4a", 0.1093, 0.3095, 0.6109], ["H", "4a", 0.1962, 0.1665, 0.678], ["H", "4a", 0.1791, 0.3363, 0.3854], ["H", "4a", 0.2348, 0.2145, 0.1262], ["H", "4a", 0.1964, 0.3048, 0.8726], ["H", "4a", 0.2168, 0.1764, 0.513], ["H", "4a", 0.2251, 0.1746, 0.955], ["H", "4a", 0.3235, 0.0559, 0.581], ["H", "4a", 0.3223, 0.1879, 0.3899], ["H", "4a", 0.3155, 0.5171, 0.5631], ["H", "4a", 0.3469, 0.2971, 0.7816], ["H", "4a", 0.4028, 0.2894, 0.0381], ["H", "4a", 0.4297, 0.3162, 0.2133], ["H", "4a", 0.434, 0.328, 0.656], ["H", "4a", 0.4635, 0.176, 0.2923], ["H", "4a", 0.4471, 0.3472, 0.4842], ["H", "4a", 0.4949, 0.1553, 0.7907], ["N", "4a", 0.1427, 0.0737, 0.0342], ["N", "4a", 0.2577, 0.2755, 0.3603], ["N", "4a", 0.2581, 0.2199, 0.9047], ["N", "4a", 0.4017, 0.267, 0.264], ["N", "4a", 0.4091, 0.2085, 0.8122], ["N", "4a", 0.5007, 0.4215, 0.1306], ["S", "4a", 0.1874, 0.4882, 0.245], ["S", "4a", 0.4859, 0.0207, 0.9345]], "relaxed_in": "r²SCAN+rVV10", "starting_structure": "a measured one from the Crystallography Open Database"}, "values": {"band_gap_eV": 4.7, "gap_type": "indirect, but nearly direct", "valence_top_at": "zone-boundary point k = (1, 0, 0)", "conduction_bottom_at": "zone-boundary point k = (0.5, 0.5, 0)", "least_direct_gap_eV": 4.72, "least_direct_gap_at": "zone-boundary point k = (0.5, 0.5, 0)", "band_gap_with_spin_orbit_eV": 4.7}, "ground_state": {"method": "r²SCAN+rVV10", "program": "dft", "energy_above_hull_meV_per_atom": 122, "band_gap_eV": 3.67, "magnetic_order": "none"}, "notes_on_the_results": {"notes": ["Spin–orbit coupling doesn't change the gap in r²SCAN on this structure, and so is taken not to change HSE06's.", "The remaining notes are on the crystal's structure and ground state.", "Its volume ends 7% smaller than in the measured structure from which it began. The calculation leaves out thermal and zero-point expansion."]}, "run_times": {"this_property": ["HSE06 single point with band energies (72 atoms, 9 k-points, bands at 5 k-points): 72 s on 16 vCPUs (Intel Xeon).", "r²SCAN single point, 2 runs (72 atoms): 18 s (16 k-points) and 56 s (64 k-points) on 16 vCPUs (Intel Xeon).", "r²SCAN single point with band energies, 2 runs (72 atoms, 16 k-points): 41 s (bands at 22 k-points) and 85 s (bands at 52 k-points) on 16 vCPUs (Intel Xeon).", "r²SCAN+SOC single point with band energies (72 atoms, 16 k-points, with a search for the band edges over many further k-points): 2.7 min on 16 vCPUs (Intel Xeon).", "Together these used 1.9 vCPU-hours.", "Of these, the runs added for a study of the band edges with spin–orbit coupling (methods run: r²SCAN, r²SCAN+SOC) used 97 vCPU-minutes.", "A calculation may also rest on runs that weren't added for it."]}}